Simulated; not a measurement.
{"material": "amorphous SiO₂/largely crystalline HfO₂ with an oxide layer of 75% Ta and 25% Ba", "family": "dipole layers between amorphous silica and largely crystalline hafnia", "design": {"dopant": "Ta", "codopant": "Ba", "share": 25}, "added_cations_1e14_per_cm2": {"Ba": 1.81, "Ta": 5.44}, "method": "Learned potentials made this structure. NEP89 quenched the two films, and PET-MAD relaxed them, and then, with every mass set to 25 u, melted the middle of the stack at 5000 K, held it at 3200 K for 4.5 ps, cooled it to 1400 K in 9 ps and then to 100 K, and relaxed it. r²SCAN at 500 eV (PAW, Γ point, dipole correction) then relaxed it for up to 12 steps, towards 0.12 eV/Å. Atoms tagged 0 stayed where the potentials put them, and those tagged 2 moved as one body. The undoped stacks' and crystalline oxides' values were calculated beforehand in the DFT code, with the same PAW files. A threshold shift is the vacuum step of a blank, which is the same stack with a layer of HfO₂, less this stack's.", "check_against_measurements": "This method missed its check: for six elements, differences between mean shifts were 0.32 V off, where 0.25 was allowed and predicting no change gives 0.44. That supports a large change's direction, and not its size. The other quantities are unchecked. No measured shift was compared for Ba.", "limits": "There is no silicon channel, gate metal or fixed charge, and the layer was put at the interface by hand. The potentials have no explicit long-range electrostatics. PET-MAD's energies favour large dipoles more than r²SCAN's do, so it probably exaggerates differences between layers. The slab's free faces can set its gap. The melt's height is fixed by an assumed volume for each oxide, which the added thickness mostly repeats.", "note": "This is one small glass. Its step scatters from glass to glass by 0.6 to 1.2 V, depending on the layer, so only the mean of many is a prediction. A state's shares are as the DFT code divides it among the atoms, and another division would give other shares.", "zero_of_the_shifts": "The blank only adds HfO₂ to HfO₂, which should shift nothing, yet its vacuum step lies 0.26 ± 0.05 V from that of the stack with no layer, for an unknown cause. So the zero of these shifts is unsure by about that much, and those from the blank were mostly more negative than the measured ones.", "threshold_shift_of_all_cells_V": {"mean": -0.51, "standard_error": 0.082, "cells": 127, "mean_from_the_stack_with_no_layer": -0.246}, "r2SCAN": {"vacuum_step_hafnia_less_silica_eV": -1.329, "slab_gap_eV": 3.364, "highest_filled_state_shares": {"O": 0.95, "Si": 0.04, "Hf": 0.0, "Ta": 0.0, "Ba": 0.01}, "lowest_empty_state_shares": {"O": 0.39, "Si": 0.0, "Hf": 0.15, "Ta": 0.46, "Ba": 0.0}, "threshold_shift_V": 0.361, "largest_force_left_eV_per_angstrom": 0.089, "dopants": {"Ba": {"effective_coordination_number": 4.76, "oxygen_bond_angstrom": 2.705, "share_of_its_oxygens_on_Si": 0.4, "share_of_its_oxygens_on_Hf": 0.6}, "Ta": {"effective_coordination_number": 5.08, "oxygen_bond_angstrom": 1.942, "share_of_its_oxygens_on_Si": 0.34, "share_of_its_oxygens_on_Hf": 0.55}}, "Si_O_Si_bridges": 41, "oxygens_on_one_Si": 14, "O_O_bonds": 0}, "structure_from_the_learned_potentials": {"cell_angstrom": [10.5, 10.5, 30.0], "elements": "O O O Si O O Si O O Si Si Si O O Si Si O Si O Si O Si Si Si O O Si O Si O O O Si Si O O Si O O Si O O Si O O O O O O O O O O Si O Si Si O O Si O O O O O O O O Si O O O O Hf Hf O O O O O O O O Hf Hf O O Hf O O O Hf O O O O Hf Hf O O O O Hf O Hf O O O Hf O Hf Hf O O O O O Hf Hf Hf O O O Hf Hf O O Hf O Hf O O O Hf O Hf O O O O Hf O Hf O O O O Ta Ta O Ta O O Ba O O O O O Ta O O O Ta Ta O O O Ba", "tags": "0110111100111100010000100000110111010111101111010000110011100111100010102121122122212112121111111122221112222122121112211221221112222211211222111111111111111111111111111", "positions_angstrom": [[9.99, 1.163, 5.439], [4.756, 2.571, 11.452], [3.172, 0.585, 16.508], [6.334, 0.602, 7.229], [9.594, 8.843, 9.34], [6.321, 7.805, 11.994], [0.27, 5.47, 11.934], [10.126, 10.26, 14.458], [8.33, 4.993, 7.931], [7.31, 4.896, 9.196], [0.267, 1.618, 9.274], [3.62, 7.663, 9.364], [1.353, 0.432, 9.466], [0.865, 2.851, 10.12], [10.016, 8.405, 7.82], [2.273, 7.023, 7.049], [2.165, 5.665, 6.151], [6.853, 9.35, 12.022], [5.89, 4.426, 8.515], [10.462, 2.546, 6.228], [2.137, 4.033, 8.22], [7.879, 7.685, 6.006], [4.255, 4.083, 11.751], [8.198, 4.75, 6.315], [9.816, 9.944, 7.319], [5.176, 10.099, 6.677], [4.969, 8.501, 6.899], [7.59, 0.715, 6.21], [5.481, 1.483, 12.422], [6.983, 6.331, 9.902], [8.616, 7.689, 7.443], [5.55, 5.109, 11.69], [2.374, 4.814, 13.994], [1.833, 9.986, 10.712], [2.608, 6.528, 8.574], [9.708, 6.497, 12.615], [9.007, 10.452, 5.994], [2.666, 5.93, 15.158], [3.098, 4.314, 10.647], [8.466, 10.128, 9.43], [0.202, 0.242, 19.473], [3.49, 7.952, 6.454], [5.842, 6.564, 11.035], [8.007, 9.669, 10.918], [9.294, 1.01, 9.668], [2.042, 0.754, 14.055], [8.546, 9.016, 5.242], [7.928, 4.668, 13.4], [6.987, 0.029, 8.594], [0.841, 7.789, 7.098], [8.214, 6.169, 5.472], [1.482, 3.083, 5.867], [4.348, 6.959, 10.58], [3.655, 9.751, 17.288], [6.249, 7.796, 6.161], [5.566, 3.624, 7.116], [1.723, 4.205, 9.796], [3.176, 8.347, 16.611], [2.564, 8.761, 9.891], [2.477, 4.132, 6.635], [10.492, 2.224, 7.811], [7.804, 9.568, 13.323], [4.484, 1.12, 13.627], [2.922, 0.122, 11.702], [7.834, 3.885, 10.381], [5.664, 2.043, 7.429], [4.088, 3.887, 6.488], [4.992, 8.235, 8.488], [3.294, 10.489, 13.317], [6.736, 4.058, 6.068], [0.754, 5.438, 10.345], [9.41, 3.754, 5.885], [3.612, 0.346, 22.744], [9.025, 0.148, 20.574], [2.2, 5.603, 23.229], [5.772, 2.269, 17.278], [7.682, 9.058, 21.104], [8.82, 2.104, 24.709], [8.822, 9.1, 24.71], [0.88, 5.498, 17.407], [1.084, 0.354, 22.944], [6.336, 3.855, 22.944], [0.762, 9.104, 24.756], [6.304, 5.72, 19.294], [10.116, 0.353, 24.336], [10.466, 3.779, 19.266], [2.309, 7.302, 19.174], [2.2, 9.103, 23.23], [5.169, 7.441, 19.118], [8.821, 5.605, 24.711], [2.852, 2.094, 21.038], [8.956, 4.025, 20.599], [8.173, 2.08, 20.861], [7.785, 4.173, 19.0], [7.675, 5.678, 21.102], [9.264, 4.689, 15.771], [3.756, 3.938, 20.653], [6.95, 2.082, 18.76], [8.864, 7.348, 22.752], [3.57, 9.101, 24.702], [8.864, 0.348, 22.753], [0.762, 2.104, 24.757], [3.69, 0.268, 20.598], [5.265, 9.626, 17.578], [1.507, 7.106, 16.403], [6.336, 0.356, 22.944], [3.611, 3.85, 22.746], [1.083, 3.853, 22.941], [4.864, 7.353, 24.331], [10.146, 5.688, 20.939], [7.452, 9.104, 23.237], [2.198, 2.104, 23.229], [2.903, 9.961, 18.808], [6.01, 2.103, 24.757], [5.554, 5.342, 17.453], [3.554, 3.22, 15.912], [5.383, 3.504, 19.544], [4.863, 0.352, 24.33], [10.116, 3.852, 24.335], [4.487, 3.728, 17.54], [10.326, 7.302, 19.198], [1.085, 7.352, 22.943], [6.337, 7.355, 22.946], [9.924, 3.512, 17.246], [4.864, 3.853, 24.33], [6.01, 5.603, 24.758], [2.403, 5.54, 21.114], [1.143, 5.558, 19.402], [7.818, 0.017, 18.952], [7.45, 2.104, 23.236], [3.569, 2.101, 24.7], [3.571, 5.604, 24.701], [0.764, 5.602, 24.756], [10.116, 7.352, 24.335], [5.458, 0.748, 19.797], [3.778, 7.366, 20.596], [3.613, 7.349, 22.744], [4.872, 9.086, 20.947], [2.312, 9.129, 21.073], [8.861, 3.852, 22.753], [7.451, 5.604, 23.238], [6.01, 9.105, 24.757], [6.186, 9.227, 19.385], [4.934, 5.658, 20.827], [1.538, 3.512, 14.421], [0.751, 2.195, 16.634], [7.686, 7.396, 19.177], [8.317, 3.351, 12.182], [2.213, 1.974, 15.495], [2.889, 4.264, 18.876], [9.013, 6.063, 14.481], [1.612, 5.619, 12.813], [10.145, 8.887, 20.929], [8.865, 9.435, 16.406], [0.508, 9.684, 11.648], [10.097, 4.002, 12.126], [8.584, 2.152, 17.559], [9.298, 1.61, 12.471], [3.721, 9.046, 13.762], [1.037, 9.009, 19.33], [5.76, 10.498, 11.753], [7.685, 7.131, 15.05], [3.777, 4.348, 13.278], [8.993, 7.316, 20.617], [9.575, 10.327, 12.789], [0.733, 8.846, 17.476], [6.865, 2.201, 12.794], [10.425, 7.194, 15.244], [4.99, 7.303, 14.95]]}, "structure_after_r2SCAN": {"cell_angstrom": [10.5, 10.5, 30.0], "elements": "O O O Si O O Si O O Si Si Si O O Si Si O Si O Si O Si Si Si O O Si O Si O O O Si Si O O Si O O Si O O Si O O O O O O O O O O Si O Si Si O O Si O O O O O O O O Si O O O O Hf Hf O O O O O O O O Hf Hf O O Hf O O O Hf O O O O Hf Hf O O O O Hf O Hf O O O Hf O Hf Hf O O O O O Hf Hf Hf O O O Hf Hf O O Hf O Hf O O O Hf O Hf O O O O Hf O Hf O O O O Ta Ta O Ta O O Ba O O O O O Ta O O O Ta Ta O O O Ba", "tags": "0110111100111100010000100000110111010111101111010000110011100111100010102121122122212112121111111122221112222122121112211221221112222211211222111111111111111111111111111", "positions_angstrom": [[9.99, 1.163, 5.439], [4.744, 2.507, 11.367], [3.13, 0.287, 16.557], [6.334, 0.602, 7.229], [9.584, 8.838, 9.334], [6.341, 7.742, 11.981], [0.248, 5.346, 11.97], [10.125, 10.109, 14.382], [8.33, 4.993, 7.931], [7.31, 4.896, 9.196], [0.26, 1.599, 9.267], [3.621, 7.656, 9.348], [1.339, 0.407, 9.438], [0.881, 2.817, 10.117], [10.016, 8.405, 7.82], [2.273, 7.023, 7.049], [2.165, 5.665, 6.151], [6.815, 9.3, 12.016], [5.89, 4.426, 8.515], [10.462, 2.546, 6.228], [2.137, 4.033, 8.22], [7.879, 7.685, 6.006], [4.268, 4.019, 11.702], [8.198, 4.75, 6.315], [9.816, 9.944, 7.319], [5.176, 10.099, 6.677], [4.969, 8.501, 6.899], [7.59, 0.715, 6.21], [5.443, 1.408, 12.345], [6.98, 6.331, 9.884], [8.616, 7.689, 7.443], [5.538, 5.072, 11.644], [2.374, 4.508, 13.968], [1.805, 9.935, 10.668], [2.608, 6.528, 8.574], [9.688, 6.354, 12.675], [9.007, 10.452, 5.994], [2.641, 5.537, 15.207], [3.104, 4.3, 10.627], [8.45, 10.114, 9.436], [0.189, -0.289, 19.476], [3.49, 7.952, 6.454], [5.83, 6.536, 11.013], [7.992, 9.634, 10.92], [9.282, 0.998, 9.67], [2.083, 0.294, 14.068], [8.546, 9.016, 5.242], [7.857, 4.534, 13.36], [6.987, 0.029, 8.594], [0.841, 7.789, 7.098], [8.214, 6.169, 5.472], [1.482, 3.083, 5.867], [4.342, 6.961, 10.574], [3.59, 9.374, 17.208], [6.249, 7.796, 6.161], [5.566, 3.624, 7.116], [1.721, 4.18, 9.797], [3.087, 8.03, 16.444], [2.529, 8.734, 9.824], [2.477, 4.132, 6.635], [10.492, 2.224, 7.811], [7.749, 9.526, 13.322], [4.438, 1.025, 13.542], [2.927, 0.019, 11.651], [7.828, 3.855, 10.348], [5.664, 2.043, 7.429], [4.088, 3.887, 6.488], [4.992, 8.235, 8.488], [3.381, 10.272, 13.223], [6.736, 4.058, 6.068], [0.744, 5.388, 10.382], [9.41, 3.754, 5.885], [3.615, -0.256, 22.645], [8.988, -0.43, 20.496], [2.203, 5.001, 23.13], [5.75, 1.685, 17.174], [7.661, 8.458, 21.004], [8.824, 1.502, 24.61], [8.826, 8.498, 24.611], [0.797, 4.967, 17.35], [1.088, -0.248, 22.845], [6.339, 3.253, 22.845], [0.766, 8.502, 24.657], [6.321, 5.15, 19.177], [10.12, -0.249, 24.237], [10.463, 3.188, 19.182], [2.312, 6.722, 18.975], [2.204, 8.501, 23.13], [5.168, 6.866, 18.984], [8.825, 5.003, 24.612], [2.861, 1.515, 20.949], [8.957, 3.433, 20.498], [8.14, 1.502, 20.763], [7.86, 3.612, 18.826], [7.666, 5.062, 20.996], [9.133, 4.352, 15.746], [3.784, 3.355, 20.553], [6.938, 1.499, 18.642], [8.867, 6.746, 22.652], [3.574, 8.499, 24.603], [8.868, -0.254, 22.654], [0.765, 1.502, 24.658], [3.689, -0.305, 20.511], [5.196, 9.15, 17.506], [1.491, 6.666, 16.477], [6.34, -0.246, 22.844], [3.614, 3.248, 22.647], [1.086, 3.251, 22.842], [4.867, 6.751, 24.232], [10.137, 5.086, 20.858], [7.455, 8.502, 23.138], [2.202, 1.502, 23.13], [2.858, 9.449, 18.747], [6.013, 1.501, 24.658], [5.563, 4.749, 17.369], [3.507, 2.854, 15.818], [5.433, 2.929, 19.469], [4.867, -0.25, 24.23], [10.12, 3.25, 24.236], [4.486, 3.152, 17.445], [10.358, 6.735, 19.171], [1.089, 6.75, 22.844], [6.34, 6.753, 22.847], [9.751, 3.084, 17.185], [4.867, 3.251, 24.231], [6.014, 5.001, 24.659], [2.417, 4.967, 21.008], [1.135, 4.95, 19.313], [7.797, -0.556, 18.857], [7.454, 1.502, 23.137], [3.572, 1.499, 24.6], [3.574, 5.002, 24.602], [0.767, 5.0, 24.656], [10.119, 6.75, 24.236], [5.444, 0.18, 19.724], [3.764, 6.775, 20.454], [3.616, 6.747, 22.645], [4.852, 8.494, 20.821], [2.309, 8.506, 20.976], [8.864, 3.25, 22.654], [7.454, 5.002, 23.139], [6.014, 8.503, 24.658], [6.153, 8.655, 19.262], [4.937, 5.092, 20.703], [1.597, 3.121, 14.228], [0.645, 1.882, 16.471], [7.699, 6.795, 19.087], [8.281, 3.245, 12.132], [2.153, 1.621, 15.407], [2.9, 3.673, 18.793], [8.969, 5.81, 14.52], [1.581, 5.396, 12.868], [10.118, 8.321, 20.874], [8.881, 9.25, 16.322], [0.488, 9.612, 11.585], [10.061, 3.882, 12.112], [8.538, 1.556, 17.39], [9.273, 1.513, 12.471], [3.983, 8.866, 13.572], [1.0, 8.464, 19.308], [5.731, 10.435, 11.662], [7.673, 6.916, 15.094], [3.819, 4.218, 13.246], [8.983, 6.725, 20.534], [9.538, 10.224, 12.729], [0.652, 8.389, 17.472], [6.828, 2.1, 12.739], [10.444, 6.81, 15.29], [4.953, 6.976, 14.843]]}, "run_times": ["melt and quench of 2 cells with the learned potential PET-MAD, 64 runs (169 atoms): 2,035 to 5,130 s each on 4 vCPUs (AMD EPYC, Intel Xeon).", "r²SCAN relaxation, 128 runs (169 atoms): 124 to 1,449 s each on 16 vCPUs (AMD EPYC, Intel Xeon).", "HSE06 single point, 4 runs (169 atoms): 440 to 736 s each on 16 vCPUs (AMD EPYC, Intel Xeon)."]}